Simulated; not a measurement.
{"formula": "CaRu2Ge2", "space_group": "I4/mmm", "property": "dilute substitutional solute", "of": {"solute": "P"}, "method": {"name": "r²SCAN supercell, relaxed in a fixed cell and corrected for its strain", "program": "dft", "known_error": "In pure non-magnetic metals, plain r²SCAN missed 22 measured heats of solution by 0.13 eV on average and up to 0.5, 32 changes of volume by 0.6 Å³ and up to 3.8, with transition metals' the worst, and 18 bindings with a vacancy by 0.07 eV and up to 0.2, and all three heats at saturation were 0.3 to 0.7 eV too high; no compound was checked."}, "notes": ["One atom of P took the place of one of Ge or Ca or Ru in a supercell of 50 atoms that repeats every 9.5 Å, and the atoms were relaxed in the fixed cell. Each of three unlike sites was calculated."], "caution": "Some of these results are doubtful; see the notes after them.", "structure": {"cell": {"a": 4.259, "c": 9.948}, "sites": [["Ca", "2a", 0, 0, 0], ["Ru", "4d", 0, 0.5, 0.25], ["Ge", "4e", 0, 0, 0.3662]], "relaxed_in": "r²SCAN", "starting_structure": "a calculated one from the Materials Project"}, "values": {"replaces": "Ge", "heat_of_solution_from_its_element_eV": -2.4, "chemical_potential_of_the_replaced_atom_for_that_heat_from_its_element_eV": -1.0, "heat_of_solution_at_saturation_eV": -0.06, "change_of_volume_Å3_per_solute_atom": -4.1}, "ground_state": {"method": "r²SCAN", "program": "dft", "energy_above_hull_meV_per_atom": 0, "magnetic_order": "none"}, "notes_on_the_results": {"notes": ["Its heat of solution on Ge is −2.40 eV, counted from black P (space group Cmce; measured enthalpies usually start from red P or else from white P, which lies higher), so dissolving it gives off heat. That is for the growth of the host that favours the solute most, with a chemical potential, counted from the element at 0 K, of −1.00 eV for Ge, in equilibrium with elemental Ru and solid CaRuGe from OQMD. The heat would be 0.77 eV on Ca and 1.00 eV on Ru, in the growth that favours each. So those differences needn't be site preferences. The P prefers the site of Ge to that of Ru by 3.95 eV where the host is grown poorest in Ge, the site of Ge to that of Ca by 2.71 eV where it is poorest in Ca, and the site of Ge to that of Ru by 2.57 eV where it is poorest in Ru. At saturation the heat on Ge is −0.06 eV, with chemical potentials, counted from the elements at 0 K, of −1.50 eV for P and −0.17 eV for Ge, in equilibrium with solid CaRu₂GeP from OQMD. That heat depends on how stable solid CaRu₂GeP really is, for which only a predicted structure was used. With little or no cost even then, it may dissolve far beyond the dilute limit, or form a compound that isn't listed.", "With the P on Ge, relaxing moves the nearest atoms: 4 Ru by 0.07 Å inwards; 1 Ge by 0.04 Å inwards. The P ends 0.14 Å off the site, and as nearest neighbours has 4 Ru at 2.29 Å and 1 Ge at 2.76 Å. By the cell's stress and the host's bulk modulus, each atom of P would shrink the crystal by 4.1 Å³, or 23% of a mean atom's volume. This state has no moments, and no run started with one on the solute.", "On Ca the P would change the volume by −1.5 Å³, ends 1.16 Å off the site, and has 4 Ru at 2.43 Å and 1 Ge at 2.61 Å. On Ru it would change the volume by +4.0 Å³, ends 0.67 Å off the site, and has 3 Ge at 2.31 to 2.65 Å and 2 Ru at 2.46 Å.", "No site between the atoms was calculated. Each cell was relaxed again after the P had been pushed 0.3 Å off its place, so that no symmetry could hold it. That lowered the cell's energy by 1.95 eV for the lone P on Ca, and the results above are for that form. A lower form may still have been missed. Zero-point motion and the entropy of vibrations are left out.", "The remaining notes are on the crystal's structure and ground state.", "Learned potentials relaxed some other structures of this formula and put them higher, and DFT didn't calculate them, so one may still be lower."]}, "run_times": {"this_property": ["Choice of a supercell: 2 s on 16 vCPUs (AMD EPYC).", "r²SCAN single point, 3 runs (5 atoms, 1,800 k-points): 45 to 52 s each on 4 vCPUs (AMD EPYC), summing to 2.5 min.", "r²SCAN single point, 8 runs (50 atoms): from 47 s (18 k-points, spin-polarised) to 5.4 min (180 k-points) on 16 vCPUs, summing to 22 min.", "r²SCAN relaxation in a fixed cell, 10 runs (50 atoms, 18 k-points): from 33 s (4 steps) to 91 s (9 steps) on 16 vCPUs (AMD EPYC), summing to 9.9 min.", "Together these used 8.6 vCPU-hours.", "Its runs, timed or not, include those on the perfect crystal, but not any shared ones behind its elements' energies and its competing phases."]}}